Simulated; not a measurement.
{"formula": "Na3La2HoSe6", "space_group": "C2/m", "property": "electric field gradients and quadrupole couplings", "method": {"name": "r²SCAN+rVV10", "program": "our DFT code", "known_error": "In our tests on 74 crystals, 83 quadrupole couplings of various elements lay typically 10% from the measured ones, and within 25% four times in five, though small ones can be far off."}, "notes": ["The gradients are for atoms at rest. Vzz is the tensor's principal value of largest size. A coupling is the size of eQVzz/h, for the isotope's tabulated quadrupole moment Q (Stone, IAEA, INDC(NDS)-0833, 2021). A site's number counts its element's sites in the structure's order.", "Any hyperfine field from the 4f moments of Ho is left out.", "The remaining notes are on the crystal's structure and ground state.", "Ho is calculated as trivalent, with its 4f electrons held in the core, so their moment and levels are left out. Its PAW file is pslibrary's, regenerated with an added f projector that was set by agreement with VASP.", "The gap in r²SCAN+rVV10 is usually too narrow, but the 4f levels that are left out, above all Pr's and Tb's, can really lie inside a wide gap, and make the real one narrower still."], "caution": "Some of these results are doubtful; see the notes after them.", "values": {"sites": {"Na1": {"Vzz_1e21_V_per_m2": 0.38, "asymmetry": 0.34, "Vzz_axis": "towards a neighbouring Se", "isotope": "23Na", "quadrupole_coupling_size_MHz": 0.963, "highest_NQR_line_MHz": 0.491}, "Na2": {"Vzz_1e21_V_per_m2": -0.198, "asymmetry": 0.19, "Vzz_axis": "towards a neighbouring Se", "isotope": "23Na", "quadrupole_coupling_size_MHz": 0.499, "highest_NQR_line_MHz": 0.251}, "La": {"Vzz_1e21_V_per_m2": 3.64, "asymmetry": 0.1, "isotope": "139La", "quadrupole_coupling_size_MHz": 18.1, "highest_NQR_line_MHz": 3.88}, "Ho": {"Vzz_1e21_V_per_m2": null}, "Se1": {"Vzz_1e21_V_per_m2": 2.37, "asymmetry": 0.08}, "Se2": {"Vzz_1e21_V_per_m2": 2.41, "asymmetry": 0.08}}}, "structure": {"cell": {"a": 7.381, "b": 12.791, "c": 7.282, "beta": 109.78}, "sites": [["Na", "2a", 0, 0, 0], ["Na", "4g", 0, 0.3327, 0], ["La", "4h", 0, 0.1665, 0.5], ["Ho", "2d", 0, 0.5, 0.5], ["Se", "4i", 0.2594, 0, 0.7372], ["Se", "8j", 0.2395, 0.34, 0.7391]], "relaxed_in": "r²SCAN+rVV10", "starting_structure": "a calculated one from the Alexandria database"}, "ground_state": {"method": "r²SCAN+rVV10", "program": "our DFT code", "energy_above_hull_meV_per_atom": 8, "magnetic_order_without_4f_moments": "none"}, "notes_on_the_results": {"notes": ["In 10²¹ V/m², Vzz comes out as +0.98 (asymmetry 0.99) at Ho. That isn't given as a value, since the 4f electrons are frozen as a round shell, which leaves out their own gradient.", "Where the asymmetry is near 1, Vzz's sign and axis say little."]}, "run_times": {"this_property": ["Our DFT code, r²SCAN+rVV10 single point with electric field gradients (12 atoms, 5×5×5 k-mesh): 19 s on 16 vCPUs (Intel Xeon)."]}}